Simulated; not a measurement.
{"material": "amorphous Ge₄₉As₁₁Te₄₀", "family": "selector and phase-change alloys", "design": {"base": "Ge", "second": "Te", "second_percent": 40, "third": "As", "third_percent": 11, "fourth": null, "fourth_percent": 0}, "nominal_atomic_percent": {"As": 11.0, "Ge": 49.0, "Te": 40.0}, "method": "A learned potential (a NEP) cooled 6 melts of about 100 atoms (starting temperature 1200 K) at 0.7 K/ps, under 0.3 GPa, and another, PET-MAD, annealed them. r²SCAN+rVV10 then relaxed each glass's atoms and volume at 0 K. The melts were cooled under a load, which was chosen to bring six trial glasses near their measured densities. So fast a quench leaves more disorder than a real glass has, and the composition may really crystallise or unmix. The cells were relaxed in r²SCAN+rVV10 at one k-point, without spin, first by VASP and then more tightly by our DFT code, which moved a cell's atoms by up to 0.14 Å. The density, the neighbours, the spectrum and HSE06's levels are our DFT code's, of the cells as it left them. The moduli, the formation energy and any dielectric constant are VASP's, of the cells as VASP had left them. A cell counts as relaxed if no force is over 0.15 eV/Å. A learned potential proposes how the ions follow a strain or a field, and directions in which it slides are pinned. That can leave one cell's modulus a fifth too high. The moduli are Voigt's averages, an upper bound. Neighbours are counted within 0.4 Å of the sum of their covalent radii but not across four-membered rings, and their means are over the atoms. The mean bond length averages each kind of bond's median. The formation energy is from the elements' crystals and molecules, whose runs had their own cutoff and k-meshes, with no correction. The electrons' responses are plain r²SCAN's. The spectrum is our DFT code's, of independent electrons on a 2×2×2 mesh, with the empty bands raised by HSE06's shift. Tauc's line is fitted where α is 100,000 to 400,000 per cm. The index is at 1550 nm, from that spectrum alone. The index leaves out the defects' absorption, below the Tauc gap or under 0.25 eV in r²SCAN. A nearly gapless cell's index can be a fifth from the others'. In plain r²SCAN the mean gap of the cells is 0.39 eV at Γ, but 0.17 eV on the spectrum's mesh, so a gap at Γ can overstate a cell's band gap.", "check_against_measurements": {"summary": "Against measurements on chalcogenide films and glasses, this method's mean error, and its root-mean-square error in a change, were: density 3% low and 4% (32 cases, and 1 with no value); Young's modulus 14% low and 20% (32 cases); index 7% high and 11% (18 cases); dielectric constant κ 4% high and 24% (8 cases, and 2 with no value); Tauc gap 22% low and 29% (27 cases). Over amorphous materials of all sorts, they were 1% high and 2% for 50 bond lengths, and 1% high and 13% for 53 coordination numbers. Between like materials the Tauc gap did no better than predicting no change. There were too few cases to judge dielectric constant κ. No formation energy or thermal conductivity was compared. The check didn't have our DFT code's relaxation, spectra and levels, so the errors with those are untested.", "properties": {"density": {"bar": "met", "least_change_taken_as_resolved": "10%"}, "Young's modulus": {"bar": "missed, with an error in a change of 20%, against a bar of 13% and 44% for predicting no change", "least_change_taken_as_resolved": "22%"}, "refractive index": {"bar": "missed, with an error in a change of 11%, against a bar of 3.5% and 22% for predicting no change", "least_change_taken_as_resolved": "13%"}, "mean bond length": {"bar": "missed, with an error in a change of 2.7% among films, against a bar of 2% and 22% for predicting no change", "least_change_taken_as_resolved": "4%"}, "mean coordination number": {"bar": "missed, with an error in a change of 13% (15% among films), against a bar of 10% and 69% for predicting no change", "least_change_taken_as_resolved": "17%"}}, "failed": {"Tauc gap, between like materials": "an error in a change of 29%, against a bar of 9% and 24% for predicting no change"}}, "density_g_per_cm3": {"mean": 5.387, "standard_error": 0.03, "cells": 6}, "youngs_modulus_gpa": null, "refractive_index": {"mean": 4.719, "standard_error": 0.074, "cells": 6}, "tauc_gap_ev": {"mean": 0.344, "standard_error": 0.056, "cells": 6}, "mean_coordination": {"mean": 3.12, "standard_error": 0.016, "cells": 6}, "mean_bond_length_angstrom": {"mean": 2.618, "standard_error": 0.007, "cells": 6}, "formation_energy_ev_per_atom": {"mean": 0.083, "standard_error": 0.004, "cells": 6}, "reuss_lower_bound_on_youngs_modulus_gpa": null, "neighbours": {"As": {"As": {"number": 0.424, "median_distance_angstrom": 2.466}, "Ge": {"number": 2.439, "median_distance_angstrom": 2.482}, "Te": {"number": 0.303, "median_distance_angstrom": 2.63}}, "Ge": {"As": {"number": 0.549, "median_distance_angstrom": 2.482}, "Ge": {"number": 1.263, "median_distance_angstrom": 2.526}, "Te": {"number": 1.881, "median_distance_angstrom": 2.692}}, "Te": {"As": {"number": 0.084, "median_distance_angstrom": 2.63}, "Ge": {"number": 2.305, "median_distance_angstrom": 2.692}}}, "spectrum": {"note": "Near and below the gap it includes the defect states that so fast a quench leaves. There one cell's transition can dominate, and so coarse a mesh can exaggerate it. Points that those lowest transitions dominate are left out.", "photon_energy_ev": [0.8, 1.3, 1.8, 2.3, 2.8, 3.3], "epsilon_2": [9.709, 11.682, 13.308, 15.053, 16.097, 16.344]}, "each_cells_hse06_gap_between_levels_at_gamma_ev": [0.426, 0.522, 0.79, 0.512, 0.728, 0.649], "hse06_shift_of_the_spectrum_ev": 0.26, "each_cells_refractive_index": [4.792, 4.71, 4.92, 4.772, 4.774, 4.407], "notes_on_the_results": {"why_null": "Values of youngs_modulus_gpa and reuss_lower_bound_on_youngs_modulus_gpa that aren't known to be sound are left out.", "remarks": ["Cell 1 gave no response to a field. As VASP had left it, its gap in r²SCAN is under 0.25 eV, which is too narrow for a finite field.", "Cell 2 gave no response to a field. As VASP had left it, its gap in r²SCAN is under 0.25 eV, which is too narrow for a finite field.", "Cell 4 gave no response to a field. As VASP had left it, its Born charges missed their sum rule by over 0.1 e an atom, as a stalled run's can, and it is left out.", "HSE06's highest filled and lowest empty levels at Γ may be a defect's.", "HSE06's shift is how much further apart it puts the six levels on each side of the gap, on average, than r²SCAN does.", "Tauc's line is fitted to the cells' mean r²SCAN spectrum of independent electrons, raised by HSE06's shift, where α is 100,000 to 400,000 cm⁻¹.", "The cells that have a spectrum have a mean density of 5.387 g/cm³.", "These cells' mean spectrum absorbs at the index's wavelength (α is about 80,000 cm⁻¹), so that figure is the real part."]}, "run_times": ["melt and quench on a learned NEP in LAMMPS, and an anneal on PET-MAD-S 1.6, 6 runs (97 to 103 atoms): 912 to 1,251 s each on 4 vCPUs (AMD EPYC).", "r²SCAN+rVV10 relaxation in our DFT code, 6 runs (97 to 103 atoms): 60 to 146 s each on 8 vCPUs (AMD EPYC, Intel Xeon).", "r²SCAN optical spectrum and HSE06 levels in our DFT code, 6 runs (97 to 103 atoms): 138 to 270 s each on 16 vCPUs (AMD EPYC, Intel Xeon)."]}